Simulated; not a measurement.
{"material": "amorphous SiO₂/largely crystalline HfO₂ with an oxide layer of 50% Li and 50% Ta", "family": "dipole layers between amorphous silica and largely crystalline hafnia", "design": {"dopant": "Li", "codopant": "Ta", "share": 50}, "added_cations_1e14_per_cm2": {"Li": 3.63, "Ta": 3.63}, "method": "Learned potentials made this structure. NEP89 quenched the two films, and PET-MAD relaxed them, and then, with every mass set to 25 u, melted the middle of the stack at 5000 K, held it at 3200 K for 4.5 ps, cooled it to 1400 K in 9 ps and then to 100 K, and relaxed it. r²SCAN at 500 eV (PAW, Γ point, dipole correction) then relaxed it for up to 12 steps, towards 0.12 eV/Å. Atoms tagged 0 stayed where the potentials put them, and those tagged 2 moved as one body. The undoped stacks' and crystalline oxides' values were calculated beforehand in the DFT code, with the same PAW files. A threshold shift is the vacuum step of a blank, which is the same stack with a layer of HfO₂, less this stack's.", "check_against_measurements": "This method missed its check: for six elements, differences between mean shifts were 0.32 V off, where 0.25 was allowed and predicting no change gives 0.44. That supports a large change's direction, and not its size. The other quantities are unchecked. No measured shift was compared for Li.", "limits": "There is no silicon channel, gate metal or fixed charge, and the layer was put at the interface by hand. The potentials have no explicit long-range electrostatics. PET-MAD's energies favour large dipoles more than r²SCAN's do, so it probably exaggerates differences between layers. The slab's free faces can set its gap. The melt's height is fixed by an assumed volume for each oxide, which the added thickness mostly repeats.", "note": "This is one small glass. Its step scatters from glass to glass by 0.6 to 1.2 V, depending on the layer, so only the mean of many is a prediction. A state's shares are as the DFT code divides it among the atoms, and another division would give other shares.", "zero_of_the_shifts": "The blank only adds HfO₂ to HfO₂, which should shift nothing, yet its vacuum step lies 0.26 ± 0.05 V from that of the stack with no layer, for an unknown cause. So the zero of these shifts is unsure by about that much, and those from the blank were mostly more negative than the measured ones.", "threshold_shift_of_all_cells_V": {"mean": -0.584, "standard_error": 0.069, "cells": 128, "mean_from_the_stack_with_no_layer": -0.319}, "r2SCAN": {"vacuum_step_hafnia_less_silica_eV": -1.929, "slab_gap_eV": 2.781, "highest_filled_state_shares": {"Si": 0.05, "O": 0.93, "Hf": 0.0, "Ta": 0.0, "Li": 0.02}, "lowest_empty_state_shares": {"Si": 0.0, "O": 0.37, "Hf": 0.13, "Ta": 0.5, "Li": 0.0}, "threshold_shift_V": -0.003, "largest_force_left_eV_per_angstrom": 0.063, "dopants": {"Li": {"effective_coordination_number": 2.98, "oxygen_bond_angstrom": 1.952, "share_of_its_oxygens_on_Si": 0.69, "share_of_its_oxygens_on_Hf": 0.15}, "Ta": {"effective_coordination_number": 4.65, "oxygen_bond_angstrom": 1.915, "share_of_its_oxygens_on_Si": 0.25, "share_of_its_oxygens_on_Hf": 0.5}}, "Si_O_Si_bridges": 42, "oxygens_on_one_Si": 11, "O_O_bonds": 0}, "structure_from_the_learned_potentials": {"cell_angstrom": [10.5, 10.5, 29.0], "elements": "Si O O O O Si Si O O O Si O Si O O Si Si O Si Si O O O O O O O Si O O Si O O O O O O O Si O Si Si O O Si O Si O O O O Si O O O O Si O O O Si O O Si O O Si O O Si Si Si O Hf Hf O O O O O O O O Hf O Hf O O O O O Hf O Hf O Hf O O O O O Hf Hf O O Hf Hf O O O O O Hf Hf O O O O Hf Hf O O O O Hf Hf O O O O Hf Hf O O Hf Hf O Hf Hf O O O Hf O Ta O Li O Ta O O O Li O O O O Ta Ta O Li O Li O", "tags": "00000101101101110010101010110010110000110110010101101101111000011010010022122212111111222121212112212111221211122211112212211211122222211221221111111111111111111111", "positions_angstrom": [[2.89, 8.423, 6.011], [7.888, 6.806, 6.359], [8.286, 2.009, 7.337], [9.665, 8.575, 5.863], [4.387, 8.602, 5.435], [9.137, 2.83, 11.586], [6.776, 9.222, 8.892], [4.213, 3.523, 9.896], [0.485, 5.28, 15.682], [8.072, 8.752, 8.028], [0.296, 9.632, 12.469], [2.216, 3.795, 11.425], [1.938, 3.24, 7.078], [7.236, 0.148, 9.49], [0.853, 6.582, 13.436], [8.758, 5.442, 10.184], [1.843, 8.073, 8.552], [3.144, 2.26, 6.598], [9.901, 6.777, 12.652], [1.388, 6.0, 6.553], [6.048, 2.051, 10.789], [4.971, 0.527, 5.846], [1.838, 9.126, 12.529], [1.742, 9.541, 5.654], [9.987, 6.163, 11.134], [8.966, 5.626, 8.547], [7.393, 5.844, 10.803], [1.428, 6.401, 15.004], [0.643, 9.047, 8.011], [0.4, 2.81, 6.774], [0.621, 1.12, 10.233], [2.182, 4.626, 6.315], [4.152, 9.354, 11.442], [2.5, 1.566, 12.975], [7.006, 9.18, 5.6], [5.868, 2.868, 6.29], [1.496, 6.551, 8.084], [10.315, 5.756, 6.255], [2.877, 8.335, 11.553], [6.226, 8.367, 10.142], [8.16, 8.385, 6.434], [7.066, 0.816, 10.938], [8.487, 1.378, 11.367], [10.125, 0.452, 6.383], [8.85, 5.644, 6.924], [2.203, 1.492, 10.095], [0.329, 9.528, 6.473], [2.161, 8.12, 10.116], [4.987, 1.571, 8.349], [0.25, 2.247, 11.479], [3.411, 7.022, 12.292], [9.874, 1.693, 7.355], [0.221, 10.254, 10.956], [6.535, 10.234, 12.001], [2.157, 7.042, 5.575], [9.076, 3.809, 10.331], [5.724, 8.881, 11.609], [0.844, 3.636, 13.646], [9.739, 8.41, 12.573], [5.635, 9.435, 7.765], [4.702, 1.822, 6.757], [6.578, 3.609, 8.651], [3.113, 8.473, 7.628], [1.587, 2.745, 12.576], [8.74, 3.374, 12.994], [1.97, 3.516, 8.663], [2.684, 3.085, 10.027], [10.328, 1.296, 8.84], [8.047, 4.34, 6.46], [5.498, 2.696, 9.425], [7.188, 3.207, 7.182], [5.518, 9.542, 6.152], [3.453, 2.118, 21.737], [10.453, 0.647, 23.13], [3.464, 4.878, 19.388], [6.949, 2.117, 21.741], [5.198, 4.605, 23.507], [5.204, 7.046, 23.558], [5.2, 0.779, 19.838], [5.205, 9.854, 23.503], [8.44, 7.184, 15.995], [8.659, 8.84, 19.934], [6.951, 3.38, 18.054], [3.466, 10.136, 19.407], [1.421, 1.106, 16.298], [10.378, 4.664, 19.438], [10.45, 4.645, 21.55], [10.447, 7.368, 21.744], [10.458, 9.896, 21.546], [7.913, 4.419, 15.712], [1.706, 9.851, 23.501], [5.16, 7.433, 18.081], [3.45, 4.646, 21.551], [5.256, 2.18, 18.398], [10.451, 2.12, 21.744], [7.03, 4.924, 19.371], [5.258, 6.047, 19.647], [3.451, 7.366, 21.747], [8.699, 4.605, 23.505], [1.817, 3.469, 19.857], [6.955, 7.364, 21.738], [1.825, 7.551, 18.004], [9.604, 4.233, 14.588], [1.721, 8.739, 19.812], [1.705, 1.793, 23.553], [3.454, 0.647, 23.128], [8.601, 2.134, 18.234], [8.697, 7.049, 23.565], [1.432, 7.673, 16.02], [6.468, 5.875, 17.533], [8.666, 3.423, 19.92], [3.457, 9.891, 21.546], [6.951, 5.898, 23.134], [8.699, 3.235, 22.032], [8.727, 0.834, 19.757], [8.847, 5.995, 13.604], [3.479, 6.313, 17.882], [3.462, 8.839, 17.814], [6.95, 0.649, 23.132], [8.701, 8.485, 22.029], [6.882, 0.937, 17.908], [1.699, 4.601, 23.506], [8.705, 9.858, 23.498], [5.139, 3.517, 19.915], [1.906, 2.224, 18.031], [1.7, 8.482, 22.029], [1.43, 5.934, 19.172], [1.576, 0.721, 19.313], [9.394, 2.282, 15.576], [5.199, 1.798, 23.56], [5.2, 3.237, 22.032], [5.204, 8.483, 22.031], [1.695, 7.043, 23.559], [6.952, 9.894, 21.549], [10.446, 5.897, 23.135], [6.972, 10.09, 19.485], [10.475, 3.127, 18.029], [1.702, 3.235, 22.03], [3.448, 5.896, 23.137], [10.358, 8.42, 17.983], [8.699, 1.798, 23.559], [6.952, 4.642, 21.55], [10.337, 9.973, 19.458], [7.043, 8.762, 17.824], [10.261, 0.698, 15.531], [3.549, 3.483, 17.891], [3.315, 9.866, 16.117], [3.845, 9.001, 14.458], [8.746, 8.689, 16.982], [9.678, 0.324, 17.535], [5.213, 8.76, 19.765], [5.873, 5.723, 14.192], [2.29, 5.529, 12.474], [3.011, 6.097, 14.696], [3.665, 0.978, 17.817], [5.87, 7.828, 12.805], [5.386, 7.437, 15.948], [4.458, 7.31, 14.169], [6.966, 5.98, 15.688], [0.094, 0.185, 13.701], [6.894, 6.034, 12.497], [8.926, 9.725, 15.468], [3.303, 10.47, 13.16], [8.808, 5.818, 19.092]]}, "structure_after_r2SCAN": {"cell_angstrom": [10.5, 10.5, 29.0], "elements": "Si O O O O Si Si O O O Si O Si O O Si Si O Si Si O O O O O O O Si O O Si O O O O O O O Si O Si Si O O Si O Si O O O O Si O O O O Si O O O Si O O Si O O Si O O Si Si Si O Hf Hf O O O O O O O O Hf O Hf O O O O O Hf O Hf O Hf O O O O O Hf Hf O O Hf Hf O O O O O Hf Hf O O O O Hf Hf O O O O Hf Hf O O O O Hf Hf O O Hf Hf O Hf Hf O O O Hf O Ta O Li O Ta O O O Li O O O O Ta Ta O Li O Li O", "tags": "00000101101101110010101010110010110000110110010101101101111000011010010022122212111111222121212112212111221211122211112212211211122222211221221111111111111111111111", "positions_angstrom": [[2.89, 8.423, 6.011], [7.888, 6.806, 6.359], [8.286, 2.009, 7.337], [9.665, 8.575, 5.863], [4.387, 8.602, 5.435], [9.14, 2.76, 11.51], [6.776, 9.222, 8.892], [4.204, 3.508, 9.906], [0.453, 5.213, 15.622], [8.072, 8.752, 8.028], [0.26, 9.535, 12.362], [2.195, 3.722, 11.44], [1.938, 3.24, 7.078], [7.221, 0.142, 9.502], [0.782, 6.427, 13.328], [8.696, 5.333, 10.139], [1.843, 8.073, 8.552], [3.144, 2.26, 6.598], [9.816, 6.682, 12.592], [1.388, 6.0, 6.553], [6.051, 2.052, 10.789], [4.971, 0.527, 5.846], [1.793, 9.025, 12.513], [1.742, 9.541, 5.654], [9.898, 6.038, 11.102], [8.966, 5.626, 8.547], [7.309, 5.696, 10.73], [1.372, 6.322, 14.889], [0.643, 9.047, 8.011], [0.4, 2.81, 6.774], [0.648, 1.062, 10.193], [2.182, 4.626, 6.315], [4.119, 9.301, 11.417], [2.523, 1.461, 12.905], [7.006, 9.18, 5.6], [5.868, 2.868, 6.29], [1.496, 6.551, 8.084], [10.315, 5.756, 6.255], [2.853, 8.272, 11.53], [6.236, 8.345, 10.133], [8.16, 8.385, 6.434], [7.036, 0.794, 10.951], [8.467, 1.308, 11.412], [10.125, 0.452, 6.383], [8.85, 5.644, 6.924], [2.224, 1.45, 10.052], [0.329, 9.528, 6.473], [2.126, 8.092, 10.111], [4.987, 1.571, 8.349], [0.251, 2.169, 11.443], [3.395, 6.931, 12.201], [9.874, 1.693, 7.355], [0.242, 10.17, 10.86], [6.469, 10.217, 12.002], [2.157, 7.042, 5.575], [9.055, 3.7, 10.23], [5.698, 8.851, 11.581], [0.825, 3.441, 13.691], [9.705, 8.314, 12.468], [5.635, 9.435, 7.765], [4.702, 1.822, 6.757], [6.578, 3.609, 8.651], [3.113, 8.473, 7.628], [1.578, 2.631, 12.565], [8.766, 3.399, 12.886], [1.97, 3.516, 8.663], [2.678, 3.053, 10.019], [10.328, 1.296, 8.84], [8.047, 4.34, 6.46], [5.498, 2.697, 9.423], [7.188, 3.207, 7.182], [5.518, 9.542, 6.152], [3.322, 2.053, 21.5], [10.321, 0.582, 22.894], [3.335, 4.808, 19.154], [6.817, 2.052, 21.505], [5.067, 4.54, 23.27], [5.072, 6.981, 23.321], [5.068, 0.725, 19.602], [5.073, 9.789, 23.266], [8.417, 7.068, 15.934], [8.535, 8.782, 19.682], [6.815, 3.305, 17.839], [3.342, 10.073, 19.178], [1.26, 0.994, 16.12], [10.249, 4.597, 19.202], [10.318, 4.58, 21.313], [10.316, 7.304, 21.508], [10.327, 9.832, 21.309], [7.884, 4.34, 15.642], [1.574, 9.787, 23.264], [5.059, 7.36, 17.889], [3.319, 4.581, 21.315], [5.119, 2.115, 18.157], [10.32, 2.055, 21.507], [6.911, 4.846, 19.151], [5.14, 5.979, 19.444], [3.32, 7.302, 21.511], [8.568, 4.54, 23.269], [1.681, 3.394, 19.626], [6.824, 7.3, 21.502], [1.719, 7.49, 17.815], [9.572, 4.144, 14.537], [1.619, 8.677, 19.602], [1.574, 1.728, 23.317], [3.322, 0.582, 22.892], [8.462, 2.074, 17.973], [8.566, 6.984, 23.328], [1.342, 7.64, 15.829], [6.358, 5.783, 17.336], [8.546, 3.355, 19.68], [3.326, 9.826, 21.31], [6.82, 5.834, 22.897], [8.568, 3.17, 21.796], [8.595, 0.782, 19.518], [8.756, 5.953, 13.587], [3.374, 6.25, 17.671], [3.36, 8.769, 17.603], [6.819, 0.584, 22.896], [8.569, 8.42, 21.793], [6.746, 0.871, 17.667], [1.567, 4.536, 23.269], [8.574, 9.793, 23.261], [5.003, 3.446, 19.681], [1.774, 2.16, 17.803], [1.569, 8.418, 21.793], [1.315, 5.86, 18.96], [1.45, 0.658, 19.088], [9.209, 2.178, 15.455], [5.068, 1.733, 23.323], [5.069, 3.172, 21.795], [5.073, 8.418, 21.794], [1.564, 6.979, 23.323], [6.82, 9.83, 21.312], [10.315, 5.832, 22.899], [6.841, 10.044, 19.252], [10.348, 3.064, 17.787], [1.57, 3.17, 21.793], [3.317, 5.832, 22.9], [10.286, 8.366, 17.803], [8.568, 1.733, 23.322], [6.821, 4.578, 21.314], [10.22, 9.925, 19.244], [6.907, 8.706, 17.623], [10.103, 0.599, 15.353], [3.408, 3.42, 17.661], [3.191, 9.856, 15.964], [3.789, 8.908, 14.352], [8.643, 8.627, 16.836], [9.522, 0.213, 17.33], [5.087, 8.698, 19.557], [5.794, 5.596, 14.062], [2.303, 5.434, 12.443], [2.95, 6.006, 14.582], [3.528, 0.905, 17.581], [5.849, 7.768, 12.748], [5.386, 7.377, 15.78], [4.412, 7.223, 14.066], [6.937, 5.895, 15.515], [0.002, 0.137, 13.532], [6.766, 5.927, 12.385], [8.819, 9.591, 15.264], [3.308, 10.378, 13.08], [8.682, 5.758, 18.896]]}, "run_times": ["melt and quench of 2 cells with the learned potential PET-MAD, 64 runs (164 atoms): 1,994 to 6,087 s each on 4 vCPUs (AMD EPYC, Intel Xeon).", "r²SCAN relaxation, 128 runs (164 atoms): 133 to 857 s each on 16 vCPUs (AMD EPYC, Intel Xeon).", "HSE06 single point, 4 runs (164 atoms): 592 to 781 s each on 16 vCPUs (AMD EPYC, Intel Xeon)."]}